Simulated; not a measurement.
{"film": "amorphous Al₂SiO₅", "guest": "Sn", "charge": "+2", "method": "Plane-wave PAW DFT in our DFT code, at Γ, in fixed periodic cells with one added atom of the guest. Many starts were proposed by a learned potential, and r²SCAN found every structure here, with a cutoff of 330 eV, coarse grids and a held total spin. Energies are single points at those structures, with a free spin and the program's search for lower electronic states, in r²SCAN, r²SCAN+rVV10 and PBEsol at 570 eV, and in HSE06 and DD-PBE0 at 510 eV. (The cutoffs are smooth, and the program's warnings quote their upper ends, 10% higher.) Another method may prefer another site, spin or path than r²SCAN's. DD-PBE0 is PBE0 with 1/ε∞ of exact exchange, here 0.39. A full shell with a wide gap was tested for a magnetic state only in r²SCAN. There is no spin–orbit coupling, and no thermal or zero-point term. A cell's highest filled and lowest empty Kohn–Sham levels are given where they lie at the guest, shifted for its images, which can put them outside the gap.", "cells": "The film is modelled by 6 periodic cells, with no surface, which were chosen from 8 for a low energy, a wide gap and few dangling bonds. First the learned potential PET-MAD-S 1.6 quenched them from the melt at a median rate of about 70 K/ps, with springs to keep hot anions from pairing. r²SCAN, in an earlier build of our DFT code, then aged each by keeping whichever of over 100 local disturbances lowered it, and r²SCAN+rVV10 relaxed it to zero stress. This record uses 2 of them.", "check_against_measurements": "This film and charge haven't been checked. In the method's main check, which it missed, singly charged ions' barriers in SiO₂ and As₂Se₃ were about a quarter too low. Six looser comparisons were from 56% too low to 31% too high, and four disputed or doubtful measurements were missed by factors of 2 to 9.", "known_errors": "Cells' barriers scatter by a median 21% of their mean. A missed chain leaves a barrier too high, and a missed site too low. Searched twice as hard from another seed, 11 barriers under 2.8 eV moved by a mean of 7% (37% at worst). Higher ones are usually too high: 11 moved by a mean of 12% (39% at worst), mostly downwards. The RPA, at r²SCAN's structures, differed from 113 full shells' barriers by a mean of 4%, and VASP's r²SCAN from 14 barriers by 1%. In cells four times as large, 9 barriers at charge +1 moved by a mean of 1.4%, and 3 other saddles weren't found again. Real films have rarer and deeper traps, and other defects, than a few small cells do.", "film_alone": {"atoms_in_a_cell": {"Al": 28, "O": 70, "Si": 14}, "density_g_per_cm3": 2.85, "r²SCAN_permittivity_at_Γ_as_a_median_of_three_cells": {"static": 6.53, "optical": 2.55}, "gap_at_Γ_eV": {"r²SCAN": 4.64, "r²SCAN+rVV10": 4.55, "PBEsol": 3.92, "HSE06": 5.75, "DD-PBE0": 7.94}}, "definitions": "A cell's barrier is the highest top on the lowest chain of hops found that takes the guest from its lowest site to a site at least 10 Å away, and counts from the lowest site. The search, in r²SCAN, pulled the guest from the low sites in many directions, ran elastic bands between some of them, converged the saddles that mattered, and relaxed to both sides of each. The other methods were run only at the first site and r²SCAN's one or two highest tops, so they can miss their own highest. It's that atom's own barrier, with no field and no other defect. The charge is the whole cell's, and the barrier has no correction for its images. The film's strain energy is that of its atoms as they stand, with the guest taken away, over the untouched film. Its lasting change compares the last site with the first, each emptied and relaxed. Two of the film's atoms count as bonded up to 0.33 Å over their covalent radii's sum, unless both are Si, Ge, B or P and they share two or more N, O or C neighbours. A bond is listed as broken or made only if their distance also changes by over 0.5 Å, and a metal's contacts with metals, Si or Ge aren't listed.", "this_charge's_mean_energy_over_the_stablest_at_mid-gap_eV": {"r²SCAN": 0.0, "HSE06": 0.0}, "mean_barrier_eV": {"r²SCAN": 3.41, "r²SCAN+rVV10": 3.42, "PBEsol": 3.37, "HSE06": 3.34, "DD-PBE0": 3.24}, "methods_spread_percent_of_r²SCAN's": 5, "methods_agree_on_the_cells'_order": true, "rates": {"about": "log₁₀ of the rate a second of such a move, from each method's mean barrier, with an assumed prefactor of 10¹³ a second, no field, and the film and the charge unchanged. An error of 0.2 eV is 1.5 powers of ten at 400 °C.", "100 °C": {"r²SCAN": -33.1, "r²SCAN+rVV10": -33.2, "PBEsol": -32.5, "HSE06": -32.1, "DD-PBE0": -30.8, "r²SCAN's_slowest_and_fastest_cells": [-38.8, -27.4]}, "400 °C": {"r²SCAN": -12.5, "r²SCAN+rVV10": -12.6, "PBEsol": -12.2, "HSE06": -12.0, "DD-PBE0": -11.3, "r²SCAN's_slowest_and_fastest_cells": [-15.7, -9.4]}}, "by_cell": {"cell 1": {"search": "9 paths that a learned potential proposed, 404 pulls and 18 bands met 110 sites and 52 converged saddles, in 14,496 force calls, of which the last 5,018 gained little or nothing.", "barrier_eV": {"r²SCAN": 3.84, "r²SCAN+rVV10": 3.84, "PBEsol": 3.86, "HSE06": 3.79, "DD-PBE0": 3.74}, "r²SCAN": {"lowest_site": {"film's_bonds_changed": {"broken": {"Al–O": 2}, "made": {"Al–O": 3, "Si–O": 1}}, "neighbours_Å": "O 2.15, O 2.18, O 2.35", "guest's_Bader_charge_e": 1.47, "cell's_moment_μB": 0, "highest_filled_level": {"over_the_film's_valence_edge_eV": -0.48, "share_on_the_guest": 0.4}, "film's_strain_energy_eV": 2.15, "atoms_within_3.6_Å_of_the_guest_xyz": "O -0.22 1.81 1.15; O 1.94 -0.31 0.94; O 0.34 1.86 -1.39; O 0.90 -2.42 -0.72; O 0.41 -1.97 2.03; Al 0.61 3.02 0.03; O -2.13 -0.95 2.04; O -3.10 -0.09 -0.32; Si -0.36 1.41 -2.80; O -1.69 0.46 -2.63; Al 2.06 -2.33 0.82; Si -1.19 -2.31 1.95; Si -0.21 1.77 2.83; Al -0.85 -3.09 -0.97; O 0.56 0.09 -3.30; O -1.80 -2.00 -2.07; O 0.50 0.48 3.36; O -1.54 -3.05 0.58; O 2.39 2.48 0.39; Al 1.71 -0.69 2.97; Al 3.15 1.05 1.26"}, "highest_top": {"distance_from_the_lowest_site_Å": 10.8, "film's_bonds_changed_since_then": {"broken": {"Al–O": 4, "Si–O": 2}, "made": {"Al–O": 3, "Si–O": 1}}, "neighbours_Å": "O 1.94, O 2.60, O 2.61, O 2.64", "guest's_Bader_charge_e": 1.53, "cell's_moment_μB": 0, "highest_filled_level": {"over_the_film's_valence_edge_eV": -0.8, "share_on_the_guest": 0.38}, "lowest_empty_level": {"over_the_film's_valence_edge_eV": 3.32, "share_on_the_guest": 0.51}, "film's_strain_energy_eV": 5.3, "atoms_within_3.6_Å_of_the_guest_xyz": "O -1.49 0.56 -1.10; O 2.24 0.39 -1.26; O -2.01 0.33 1.64; O 0.54 -0.66 2.50; O 0.79 2.45 -0.66; O -1.97 -1.95 0.14; O 2.48 -1.39 0.63; Si 1.44 -1.78 1.80; O 0.47 -2.90 1.04; Si 1.90 1.90 -1.68; Si -2.90 -0.90 0.94; Al -0.73 0.29 3.21; Si -1.90 0.87 -2.58; Si 3.14 -0.88 -0.76; O -0.96 2.11 2.72"}, "hops": [{"top_eV": 2.17, "neighbours_at_the_top_Å": "O 2.19, O 2.27, O 2.35, O 2.51", "next_site_eV": 0.97, "neighbours_there_Å": "O 2.17, O 2.26, O 2.40, O 2.44", "guest_moves_Å": 4.5, "film's_largest_move_Å": 1.8, "lesser_sites_passed": 4}, {"top_eV": 2.58, "neighbours_at_the_top_Å": "O 2.31, O 2.31, O 2.32, O 2.51", "next_site_eV": 2.05, "neighbours_there_Å": "O 2.16, O 2.27, O 2.33, O 2.57", "guest_moves_Å": 3.7, "film's_largest_move_Å": 0.8, "lesser_sites_passed": 1}, {"top_eV": 3.49, "neighbours_at_the_top_Å": "O 2.08, O 2.38, O 2.40, O 2.42, O 2.61, Al 2.78", "next_site_eV": 2.51, "neighbours_there_Å": "O 1.97, O 2.07, O 2.11, O 2.47, Al 2.55", "guest_moves_Å": 2.6, "film's_largest_move_Å": 1.2}, {"top_eV": 3.33, "neighbours_at_the_top_Å": "O 2.04, O 2.08, O 2.20, O 2.40, O 2.50, Al 2.86", "next_site_eV": 2.67, "neighbours_there_Å": "O 2.21, O 2.25, O 2.54, O 2.56, O 2.60, O 2.62", "guest_moves_Å": 1.1, "film's_largest_move_Å": 1.7, "lesser_sites_passed": 4}, {"top_eV": 3.57, "neighbours_at_the_top_Å": "O 2.10, O 2.17, Al 2.86", "next_site_eV": 0.78, "neighbours_there_Å": "O 2.27, O 2.50, O 2.57, O 2.63, O 2.64", "guest_moves_Å": 4.5, "film's_largest_move_Å": 1.7, "lesser_sites_passed": 2}, {"top_eV": 3.84, "neighbours_at_the_top_Å": "O 1.94, O 2.60, O 2.61, O 2.64", "next_site_eV": 2.88, "neighbours_there_Å": "O 2.03, O 2.30, O 2.35, O 2.50", "guest_moves_Å": 3.9, "film's_largest_move_Å": 1.5, "lesser_sites_passed": 1}], "film's_bonds_changed_at_the_end": {"broken": {"Al–O": 4, "Si–O": 2}, "made": {"Al–O": 3, "Si–O": 1}}, "lasting_change_in_the_film_eV": 2.92}}, "cell 2": {"search": "9 paths that a learned potential proposed, 411 pulls (15 of them drawing together atoms of the film that had lost a bond) and 9 bands met 97 sites and 40 converged saddles, in 13,561 force calls, of which the last 7,374 gained little or nothing.", "barrier_eV": {"r²SCAN": 2.99, "r²SCAN+rVV10": 3.0, "PBEsol": 2.89, "HSE06": 2.9, "DD-PBE0": 2.74}, "r²SCAN": {"lowest_site": {"film's_bonds_changed": {"broken": {"Al–O": 5, "Si–O": 1}, "made": {"Al–O": 8}}, "neighbours_Å": "O 2.14, O 2.36, O 2.63", "guest's_Bader_charge_e": 1.53, "cell's_moment_μB": 0, "highest_filled_level": {"over_the_film's_valence_edge_eV": -0.83, "share_on_the_guest": 0.31}, "lowest_empty_level": {"over_the_film's_valence_edge_eV": 3.38, "share_on_the_guest": 0.5}, "film's_strain_energy_eV": 2.25, "atoms_within_3.6_Å_of_the_guest_xyz": "O -1.05 -0.58 1.77; O -0.02 -2.33 -0.38; O 0.29 -0.67 -2.53; O -2.03 1.72 0.27; O 2.69 0.49 0.10; O -1.80 0.95 -2.22; Al -1.45 -0.63 -2.89; Si 1.39 -3.10 0.00; Si -2.75 1.65 -1.20; O 2.69 -2.12 -0.27; O -2.36 -1.76 -1.81; Al -0.45 -0.51 3.43; Al -1.70 -3.01 -0.61; Si 3.36 -0.88 0.59; O 2.13 1.32 -2.47"}, "highest_top": {"distance_from_the_lowest_site_Å": 7.0, "film's_bonds_changed_since_then": {"broken": {"Al–O": 12}, "made": {"Al–O": 7, "Si–O": 1}}, "neighbours_Å": "O 2.16, O 2.18, O 2.29, O 2.37", "guest's_Bader_charge_e": 1.48, "cell's_moment_μB": 0, "highest_filled_level": {"over_the_film's_valence_edge_eV": -0.21, "share_on_the_guest": 0.4}, "film's_strain_energy_eV": 4.86, "atoms_within_3.6_Å_of_the_guest_xyz": "O -0.26 1.69 -1.33; O -0.73 -1.60 -1.28; O 1.89 0.42 -1.21; O 1.42 1.51 1.14; O -2.48 0.13 -1.47; O 0.45 -2.83 0.47; Al 2.31 1.86 -0.29; O -0.94 1.68 2.30; O -1.42 -1.65 2.10; Si 0.70 1.63 2.56; Al -1.28 0.79 -2.74; Al -1.45 -0.02 2.95; O 0.61 0.10 3.24; O 0.19 -0.24 -3.28; Al -2.48 -1.80 -1.31; Si -0.03 -3.15 -1.10; Si 1.77 0.16 -2.84; Si -0.27 -2.80 1.93; Al -1.34 3.08 -1.27; O -2.47 2.61 0.02"}, "hops": [{"top_eV": 2.82, "top_is": "the highest point of a pull or a band, as no saddle converged", "neighbours_at_the_top_Å": "O 2.13, O 2.31, O 2.40, O 2.44", "next_site_eV": 0.42, "neighbours_there_Å": "O 2.19, O 2.30, O 2.56", "guest_moves_Å": 0.1, "film's_largest_move_Å": 1.0}, {"top_eV": 1.68, "top_is": "the highest point of a pull or a band, as no saddle converged", "neighbours_at_the_top_Å": "O 2.07, O 2.43", "next_site_eV": 0.43, "neighbours_there_Å": "O 2.19, O 2.19, O 2.24, O 2.56", "guest_moves_Å": 0.2, "film's_largest_move_Å": 1.0}, {"top_eV": 2.74, "neighbours_at_the_top_Å": "O 2.09, O 2.13, O 2.30", "next_site_eV": 0.78, "neighbours_there_Å": "O 2.14, O 2.20, O 2.52, Al 3.19", "guest_moves_Å": 3.9, "film's_largest_move_Å": 1.5, "lesser_sites_passed": 1}, {"top_eV": 2.56, "neighbours_at_the_top_Å": "O 2.17, O 2.34, O 2.37, O 2.49", "next_site_eV": 0.98, "neighbours_there_Å": "O 2.34, O 2.38, O 2.40, O 2.40, O 2.41", "guest_moves_Å": 3.6, "film's_largest_move_Å": 1.6, "lesser_sites_passed": 7}, {"top_eV": 2.99, "neighbours_at_the_top_Å": "O 2.16, O 2.18, O 2.29, O 2.37", "next_site_eV": 0.13, "neighbours_there_Å": "O 2.18, O 2.19, O 2.23", "guest_moves_Å": 5.5, "film's_largest_move_Å": 2.1, "lesser_sites_passed": 6}, {"top_eV": 1.76, "neighbours_at_the_top_Å": "O 2.29, O 2.43, O 2.45, O 2.59", "next_site_eV": 1.0, "neighbours_there_Å": "O 2.20, O 2.21, O 2.34, O 2.62", "guest_moves_Å": 3.6, "film's_largest_move_Å": 0.7, "lesser_sites_passed": 1}], "film's_bonds_changed_at_the_end": {"broken": {"Al–O": 11}, "made": {"Al–O": 7}}, "lasting_change_in_the_film_eV": -0.45}}}, "doubts": ["Some of these results are doubtful; see the notes after them."], "notes_on_the_results": {"doubts": ["In cell 1 the guest leaves the film damaged, so a lower way probably exists, which may be a collective one."]}, "run_times": ["further relaxations at one charge, in r²SCAN at the searches' cutoff, in our DFT code, 2 runs (113 atoms): 48 to 101 s each on one H100.", "a stretch of the search for hops, in r²SCAN at the searches' cutoff, in our DFT code, 5 runs (113 atoms): 308 to 920 s each on one H100.", "searches for saddles and their ends with a learned potential, and not DFT, 4 runs (113 atoms): 408 to 552 s each on one shared H100.", "saddles from proposed paths, in r²SCAN at the searches' cutoff, in our DFT code, 2 runs (113 atoms): 114 to 168 s each on one H100.", "bands that could complete a lower chain, in r²SCAN at the searches' cutoff, in our DFT code, 2 runs (113 atoms): 30 to 31 s each on one H100.", "single points in r²SCAN, with the search for lower states, in our DFT code, 8 runs (112 to 113 atoms): 61 to 339 s each on 8 vCPUs (AMD EPYC 9755).", "single points in r²SCAN, then r²SCAN+rVV10, then PBEsol, with the search for lower states, in our DFT code, 5 runs (113 atoms): 79 to 105 s each on 8 vCPUs (AMD EPYC 9755).", "single points in HSE06, then DD-PBE0, with the search for lower states, in our DFT code, 5 runs (113 atoms): 14 to 24 s each on one H100.", "relaxations of the film with the guest taken out, in r²SCAN at the searches' cutoff, in our DFT code, 2 runs (112 atoms): 237 to 374 s each on 4 vCPUs (AMD EPYC 9755)."]}